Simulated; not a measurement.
{"formula": "Tb4Sb3", "space_group": "I-43d", "property": "electric field gradients and quadrupole couplings", "method": {"name": "r²SCAN+rVV10", "program": "our DFT code", "known_error": "In our tests on 74 crystals, 83 quadrupole couplings of various elements lay typically 10% from the measured ones, and within 25% four times in five, though small ones can be far off."}, "notes": ["The gradients are for atoms at rest. Vzz is the tensor's principal value of largest size. A coupling is the size of eQVzz/h, for the isotope's tabulated quadrupole moment Q (Stone, IAEA, INDC(NDS)-0833, 2021).", "Spin–orbit coupling is left out, which can move the gradients at and beside Sb. In our tests it moved some heavy elements' by next to nothing, and Bi's in Bi₂Se₃ by over half.", "In our tests on five metals of lanthanides with 4f in the core, each relaxed in both codes, our DFT code's and VASP's gradients at atoms other than the lanthanide and Pt differed by up to a quarter, and small ones and their asymmetries by more.", "Any hyperfine field from the 4f moments of Tb is left out.", "The remaining notes are on the crystal's structure and ground state.", "Tb is calculated as trivalent, with its 4f electrons held in the core, so their moment and levels are left out. Its PAW file is pslibrary's, regenerated with an added f projector that was set by agreement with VASP.", "The ground state's values with spin–orbit coupling are our DFT code's without it, plus the changes that VASP finds in r²SCAN, since our DFT code can't add it with our PAW files that hold 4f electrons in the core."], "structure": {"cell": {"a": 9.162}, "sites": [["Tb", "16c", 0.0718, 0.0718, 0.0718], ["Sb", "12a", 0.375, 0, 0.25]], "relaxed_in": "r²SCAN+rVV10", "starting_structure": "a measured one from the Crystallography Open Database"}, "values": {"sites": {"Tb": {"Vzz_1e21_V_per_m2": null}, "Sb": {"Vzz_1e21_V_per_m2": 8.21, "asymmetry": 0.0, "Vzz_axis": "along ⟨100⟩", "isotope": "121Sb", "quadrupole_coupling_size_MHz": 108, "highest_NQR_line_MHz": 32.3}}}, "ground_state": {"method": "r²SCAN+rVV10", "program": "our DFT code", "energy_above_hull_meV_per_atom": 31, "magnetic_order_without_4f_moments": "none"}, "notes_on_the_results": {"notes": ["In 10²¹ V/m², Vzz comes out as −2.89 (asymmetry 0.00) at Tb. That isn't given as a value, since the 4f electrons are frozen as a round shell, which leaves out their own gradient.", "Among the atoms of Sb, Vzz lies along 3 different directions.", "By Löwdin's projections, Sb's p orbital along the axis of Vzz holds 1.25 electrons, and the two across it 1.29 each on average. These counts move charge from anions to cations, so they compare only between sites with like neighbours, and to about 0.03 electron. In our tests an imbalance of under 0.2 electron followed the gradient poorly."]}, "run_times": {"this_property": ["Our DFT code, r²SCAN+rVV10 single point with electric field gradients (14 atoms, 8×8×8 k-mesh): 15 s on 16 vCPUs (AMD EPYC).", "Our DFT code, r²SCAN+rVV10 single point with electric field gradients (14 atoms, 7×7×7 k-mesh): 33 s on 4 vCPUs (AMD EPYC).", "Our DFT code, r²SCAN+rVV10 single point (14 atoms, 7×7×7 k-mesh): 48 s on 4 vCPUs (AMD EPYC).", "Together these used 9.4 vCPU-minutes."]}}